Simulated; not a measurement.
{"series": "Responses to fields and strains: ZnO with n Se on anion sites, in a cell of 48 formula units, stress-free", "what_changes": "the number n", "about": "These values are gathered from the members' own records, and the series may have further members that aren't given here. A pair of members is compared in the methods that have both. The methods disagree on it if two put it in opposite orders, each by more than any stated margin, and it's otherwise too close to tell if one is within that margin. Signs are counted likewise. A percentage is null where the mean size is within the margin. Agreement between methods doesn't show that they're right.", "quantities": [{"quantity": "the wurtzite phase's static permittivity along c", "methods_and_checks": ["DFT, for one domain at 0 K, from structures that the learned potential PET-MAD proposed. Each functional has its own relaxations. Against measurements, the static permittivity of stress-free cells in r²SCAN+rVV10 had errors of +12 to +18% (2 values) in ZnO and its alloys."], "members": [{"member": "n = 0 (Zn48O48)", "r²SCAN+rVV10": 9.52, "r²SCAN": 9.65, "PBEsol": 10.86, "LDA": 10.11, "HSE06": 9.04}, {"member": "n = 1 (Zn48O47Se)", "note": "Its own record lists a doubt. In PBEsol the wurtzite phase's gap is under 0.6 eV, where a functional's error in the gap can weigh heavily on the responses.", "r²SCAN+rVV10": 9.77, "r²SCAN": 9.89, "PBEsol": 11.15, "LDA": 10.4, "HSE06": 9.28}, {"member": "n = 2 (Zn48O46Se2)", "r²SCAN+rVV10": 10.07, "r²SCAN": 10.2, "PBEsol": 11.52, "LDA": 10.79, "HSE06": 9.59}, {"member": "n = 4 (Zn48O44Se4)", "r²SCAN+rVV10": 10.5, "r²SCAN": 10.63, "PBEsol": 12.0, "LDA": 11.28, "HSE06": 10.04}], "agreement": {"margin": 0.05, "all methods": {"on_each_member's_sign": {"agree": 4, "disagree": 0}, "on_each_pair's_order": {"agree": 6, "disagree": 0}}, "r²SCAN against r²SCAN+rVV10": {"on_each_member's_sign": {"agree": 4, "disagree": 0}, "on_each_pair's_order": {"agree": 6, "disagree": 0}, "mean_difference": 0.128, "mean_absolute_difference_as_percent_of_the_mean_size": 1.3, "mean_absolute_difference_in_changes_between_members_as_percent_of_their_mean_size": 0.9}, "PBEsol against r²SCAN+rVV10": {"on_each_member's_sign": {"agree": 4, "disagree": 0}, "on_each_pair's_order": {"agree": 6, "disagree": 0}, "mean_difference": 1.42, "mean_absolute_difference_as_percent_of_the_mean_size": 14.2, "mean_absolute_difference_in_changes_between_members_as_percent_of_their_mean_size": 17.0}, "LDA against r²SCAN+rVV10": {"on_each_member's_sign": {"agree": 4, "disagree": 0}, "on_each_pair's_order": {"agree": 6, "disagree": 0}, "mean_difference": 0.68, "mean_absolute_difference_as_percent_of_the_mean_size": 6.8, "mean_absolute_difference_in_changes_between_members_as_percent_of_their_mean_size": 20.4}, "HSE06 against r²SCAN+rVV10": {"on_each_member's_sign": {"agree": 4, "disagree": 0}, "on_each_pair's_order": {"agree": 6, "disagree": 0}, "mean_difference": -0.478, "mean_absolute_difference_as_percent_of_the_mean_size": 4.8, "mean_absolute_difference_in_changes_between_members_as_percent_of_their_mean_size": 2.8}}}, {"quantity": "the wurtzite phase's e33, in C/m²", "methods_and_checks": ["DFT, for one domain at 0 K, from structures that the learned potential PET-MAD proposed. Each functional has its own relaxations. Against measurements, the constants e of stress-free cells in r²SCAN+rVV10 had errors of +9 to +43% (3 values) in ZnO and its alloys."], "members": [{"member": "n = 0 (Zn48O48)", "r²SCAN+rVV10": 1.33, "r²SCAN": 1.26, "PBEsol": 1.25, "LDA": 1.32, "HSE06": 1.16}, {"member": "n = 1 (Zn48O47Se)", "note": "Its own record lists a doubt. In PBEsol the wurtzite phase's gap is under 0.6 eV, where a functional's error in the gap can weigh heavily on the responses.", "r²SCAN+rVV10": 1.32, "r²SCAN": 1.25, "PBEsol": 1.23, "LDA": 1.31, "HSE06": 1.15}, {"member": "n = 2 (Zn48O46Se2)", "r²SCAN+rVV10": 1.3, "r²SCAN": 1.23, "PBEsol": 1.23, "LDA": 1.31, "HSE06": 1.13}, {"member": "n = 4 (Zn48O44Se4)", "r²SCAN+rVV10": 1.26, "r²SCAN": 1.2, "PBEsol": 1.22, "LDA": 1.29, "HSE06": 1.11}], "agreement": {"margin": 0.015, "all methods": {"on_each_member's_sign": {"agree": 4, "disagree": 0}, "on_each_pair's_order": {"agree": 1, "disagree": 0, "too_close_to_tell": 5}}, "r²SCAN against r²SCAN+rVV10": {"on_each_member's_sign": {"agree": 4, "disagree": 0}, "on_each_pair's_order": {"agree": 5, "disagree": 0, "too_close_to_tell": 1}, "mean_difference": -0.0675, "mean_absolute_difference_as_percent_of_the_mean_size": 5.2, "mean_absolute_difference_in_changes_between_members_as_percent_of_their_mean_size": 13.0}, "PBEsol against r²SCAN+rVV10": {"on_each_member's_sign": {"agree": 4, "disagree": 0}, "on_each_pair's_order": {"agree": 2, "disagree": 0, "too_close_to_tell": 4}, "mean_difference": -0.07, "mean_absolute_difference_as_percent_of_the_mean_size": 5.4, "mean_absolute_difference_in_changes_between_members_as_percent_of_their_mean_size": 69.6}, "LDA against r²SCAN+rVV10": {"on_each_member's_sign": {"agree": 4, "disagree": 0}, "on_each_pair's_order": {"agree": 3, "disagree": 0, "too_close_to_tell": 3}, "mean_difference": 0.005, "mean_absolute_difference_as_percent_of_the_mean_size": 1.2, "mean_absolute_difference_in_changes_between_members_as_percent_of_their_mean_size": 60.9}, "HSE06 against r²SCAN+rVV10": {"on_each_member's_sign": {"agree": 4, "disagree": 0}, "on_each_pair's_order": {"agree": 5, "disagree": 0, "too_close_to_tell": 1}, "mean_difference": -0.165, "mean_absolute_difference_as_percent_of_the_mean_size": 12.7, "mean_absolute_difference_in_changes_between_members_as_percent_of_their_mean_size": 26.1}}}, {"quantity": "the wurtzite phase's d33 with its plane clamped, in pm/V", "methods_and_checks": ["DFT, for one domain at 0 K, from structures that the learned potential PET-MAD proposed. Each functional has its own relaxations. Against measurements, the constants d of stress-free cells in r²SCAN+rVV10 had errors of +71 to +122% (2 values) in ZnO and its alloys."], "members": [{"member": "n = 0 (Zn48O48)", "r²SCAN+rVV10": 5.95, "r²SCAN": 5.71, "PBEsol": 5.75, "LDA": 5.51, "HSE06": 5.3}, {"member": "n = 1 (Zn48O47Se)", "note": "Its own record lists a doubt. In PBEsol the wurtzite phase's gap is under 0.6 eV, where a functional's error in the gap can weigh heavily on the responses.", "r²SCAN+rVV10": 6.01, "r²SCAN": 5.75, "PBEsol": 5.8, "LDA": 5.57, "HSE06": 5.33}, {"member": "n = 2 (Zn48O46Se2)", "r²SCAN+rVV10": 5.9, "r²SCAN": 5.67, "PBEsol": 5.81, "LDA": 5.59, "HSE06": 5.26}, {"member": "n = 4 (Zn48O44Se4)", "r²SCAN+rVV10": 5.83, "r²SCAN": 5.62, "PBEsol": 5.87, "LDA": 5.64, "HSE06": 5.26}], "agreement": {"margin": 0.05, "all methods": {"on_each_member's_sign": {"agree": 4, "disagree": 0}, "on_each_pair's_order": {"agree": 0, "disagree": 3, "too_close_to_tell": 3}}, "r²SCAN against r²SCAN+rVV10": {"on_each_member's_sign": {"agree": 4, "disagree": 0}, "on_each_pair's_order": {"agree": 3, "disagree": 0, "too_close_to_tell": 3}, "mean_difference": -0.235, "mean_absolute_difference_as_percent_of_the_mean_size": 4.0, "mean_absolute_difference_in_changes_between_members_as_percent_of_their_mean_size": 27.1}, "PBEsol against r²SCAN+rVV10": {"on_each_member's_sign": {"agree": 4, "disagree": 0}, "on_each_pair's_order": {"agree": 0, "disagree": 3, "too_close_to_tell": 3}, "mean_difference": -0.115, "mean_absolute_difference_as_percent_of_the_mean_size": 2.3, "mean_absolute_difference_in_changes_between_members_as_percent_of_their_mean_size": 145.8}, "LDA against r²SCAN+rVV10": {"on_each_member's_sign": {"agree": 4, "disagree": 0}, "on_each_pair's_order": {"agree": 1, "disagree": 2, "too_close_to_tell": 3}, "mean_difference": -0.345, "mean_absolute_difference_as_percent_of_the_mean_size": 5.8, "mean_absolute_difference_in_changes_between_members_as_percent_of_their_mean_size": 149.2}, "HSE06 against r²SCAN+rVV10": {"on_each_member's_sign": {"agree": 4, "disagree": 0}, "on_each_pair's_order": {"agree": 2, "disagree": 0, "too_close_to_tell": 4}, "mean_difference": -0.635, "mean_absolute_difference_as_percent_of_the_mean_size": 10.7, "mean_absolute_difference_in_changes_between_members_as_percent_of_their_mean_size": 57.6}}}, {"quantity": "the wurtzite phase's thickness coupling kt², in %", "methods_and_checks": ["DFT, for one domain at 0 K, from structures that the learned potential PET-MAD proposed. Each functional has its own relaxations. This quantity wasn't checked against measurements in ZnO."], "members": [{"member": "n = 0 (Zn48O48)", "r²SCAN+rVV10": 8.6, "r²SCAN": 7.8, "PBEsol": 6.9, "LDA": 7.5, "HSE06": 7.1}, {"member": "n = 1 (Zn48O47Se)", "note": "Its own record lists a doubt. In PBEsol the wurtzite phase's gap is under 0.6 eV, where a functional's error in the gap can weigh heavily on the responses.", "r²SCAN+rVV10": 8.4, "r²SCAN": 7.6, "PBEsol": 6.8, "LDA": 7.3, "HSE06": 6.9}, {"member": "n = 2 (Zn48O46Se2)", "r²SCAN+rVV10": 7.9, "r²SCAN": 7.2, "PBEsol": 6.6, "LDA": 7.1, "HSE06": 6.6}, {"member": "n = 4 (Zn48O44Se4)", "r²SCAN+rVV10": 7.3, "r²SCAN": 6.7, "PBEsol": 6.3, "LDA": 6.8, "HSE06": 6.2}], "agreement": {"margin": 0.15, "all methods": {"on_each_member's_sign": {"agree": 4, "disagree": 0}, "on_each_pair's_order": {"agree": 5, "disagree": 0, "too_close_to_tell": 1}}, "r²SCAN against r²SCAN+rVV10": {"on_each_member's_sign": {"agree": 4, "disagree": 0}, "on_each_pair's_order": {"agree": 6, "disagree": 0}, "mean_difference": -0.725, "mean_absolute_difference_as_percent_of_the_mean_size": 9.0, "mean_absolute_difference_in_changes_between_members_as_percent_of_their_mean_size": 15.9}, "PBEsol against r²SCAN+rVV10": {"on_each_member's_sign": {"agree": 4, "disagree": 0}, "on_each_pair's_order": {"agree": 5, "disagree": 0, "too_close_to_tell": 1}, "mean_difference": -1.4, "mean_absolute_difference_as_percent_of_the_mean_size": 17.4, "mean_absolute_difference_in_changes_between_members_as_percent_of_their_mean_size": 54.5}, "LDA against r²SCAN+rVV10": {"on_each_member's_sign": {"agree": 4, "disagree": 0}, "on_each_pair's_order": {"agree": 6, "disagree": 0}, "mean_difference": -0.875, "mean_absolute_difference_as_percent_of_the_mean_size": 10.9, "mean_absolute_difference_in_changes_between_members_as_percent_of_their_mean_size": 47.7}, "HSE06 against r²SCAN+rVV10": {"on_each_member's_sign": {"agree": 4, "disagree": 0}, "on_each_pair's_order": {"agree": 6, "disagree": 0}, "mean_difference": -1.35, "mean_absolute_difference_as_percent_of_the_mean_size": 16.8, "mean_absolute_difference_in_changes_between_members_as_percent_of_their_mean_size": 31.8}}}, {"quantity": "the wurtzite phase's C33, in GPa", "methods_and_checks": ["DFT, for one domain at 0 K, from structures that the learned potential PET-MAD proposed. Each functional has its own relaxations. Against measurements, the stiffness of stress-free cells in r²SCAN+rVV10 had errors of −19 to +14% (5 values) in ZnO and its alloys."], "members": [{"member": "n = 0 (Zn48O48)", "r²SCAN+rVV10": 223.0, "r²SCAN": 221.0, "PBEsol": 217.0, "LDA": 239.0, "HSE06": 219.0}, {"member": "n = 1 (Zn48O47Se)", "note": "Its own record lists a doubt. In PBEsol the wurtzite phase's gap is under 0.6 eV, where a functional's error in the gap can weigh heavily on the responses.", "r²SCAN+rVV10": 219.0, "r²SCAN": 217.0, "PBEsol": 213.0, "LDA": 234.0, "HSE06": 215.0}, {"member": "n = 2 (Zn48O46Se2)", "r²SCAN+rVV10": 220.0, "r²SCAN": 218.0, "PBEsol": 212.0, "LDA": 234.0, "HSE06": 215.0}, {"member": "n = 4 (Zn48O44Se4)", "r²SCAN+rVV10": 217.0, "r²SCAN": 214.0, "PBEsol": 208.0, "LDA": 229.0, "HSE06": 211.0}], "agreement": {"margin": 1.5, "all methods": {"on_each_member's_sign": {"agree": 4, "disagree": 0}, "on_each_pair's_order": {"agree": 5, "disagree": 0, "too_close_to_tell": 1}}, "r²SCAN against r²SCAN+rVV10": {"on_each_member's_sign": {"agree": 4, "disagree": 0}, "on_each_pair's_order": {"agree": 5, "disagree": 0, "too_close_to_tell": 1}, "mean_difference": -2.25, "mean_absolute_difference_as_percent_of_the_mean_size": 1.0, "mean_absolute_difference_in_changes_between_members_as_percent_of_their_mean_size": 15.8}, "PBEsol against r²SCAN+rVV10": {"on_each_member's_sign": {"agree": 4, "disagree": 0}, "on_each_pair's_order": {"agree": 5, "disagree": 0, "too_close_to_tell": 1}, "mean_difference": -7.25, "mean_absolute_difference_as_percent_of_the_mean_size": 3.3, "mean_absolute_difference_in_changes_between_members_as_percent_of_their_mean_size": 57.9}, "LDA against r²SCAN+rVV10": {"on_each_member's_sign": {"agree": 4, "disagree": 0}, "on_each_pair's_order": {"agree": 5, "disagree": 0, "too_close_to_tell": 1}, "mean_difference": 14.2, "mean_absolute_difference_as_percent_of_the_mean_size": 6.5, "mean_absolute_difference_in_changes_between_members_as_percent_of_their_mean_size": 68.4}, "HSE06 against r²SCAN+rVV10": {"on_each_member's_sign": {"agree": 4, "disagree": 0}, "on_each_pair's_order": {"agree": 5, "disagree": 0, "too_close_to_tell": 1}, "mean_difference": -4.75, "mean_absolute_difference_as_percent_of_the_mean_size": 2.2, "mean_absolute_difference_in_changes_between_members_as_percent_of_their_mean_size": 36.8}}}]}